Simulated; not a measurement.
{"formula": "FrAs2Se4", "space_group": "P-1", "property": "electric field gradients and quadrupole couplings", "method": {"name": "r²SCAN+rVV10", "program": "dft", "known_error": "In our tests on 74 crystals, 83 quadrupole couplings of various elements lay typically 10% from the measured ones, and within 25% four times in five, though small ones can be far off."}, "notes": ["The gradients are for atoms at rest. Vzz is the tensor's principal value of largest size. A coupling is the size of eQVzz/h, for the isotope's tabulated quadrupole moment Q (Stone, IAEA, INDC(NDS)-0833, 2021). A site's number counts its element's sites in the structure's order.", "We haven't compared a gradient at Fr with measurement, so the known error doesn't cover it.", "The values leave out spin–orbit coupling.", "The remaining notes are on the crystal's structure and ground state.", "Nearly all the compounds of Fr from which the hull is built are copies of like elements' compounds, so a missing competing phase is likelier than usual.", "The gap in r²SCAN+rVV10 is typically 20 to 30% too narrow, by our tests."], "caution": "Some of these results are doubtful; see the notes after them.", "values": {"sites": {"Fr": {"Vzz_1e21_V_per_m2": -12.3, "asymmetry": 0.13}, "As1": {"Vzz_1e21_V_per_m2": -14.1, "asymmetry": 0.28, "Vzz_axis": "at 27° to its shortest bond (to Se)", "isotope": "75As", "quadrupole_coupling_size_MHz": 106, "highest_NQR_line_MHz": 53.6}, "As2": {"Vzz_1e21_V_per_m2": -14.3, "asymmetry": 0.66, "Vzz_axis": "at 45° to its shortest bond (to Se)", "isotope": "75As", "quadrupole_coupling_size_MHz": 107, "highest_NQR_line_MHz": 57.4}, "Se1": {"Vzz_1e21_V_per_m2": -38.4, "asymmetry": 0.64}, "Se2": {"Vzz_1e21_V_per_m2": 31.6, "asymmetry": 0.33}, "Se3": {"Vzz_1e21_V_per_m2": 51.0, "asymmetry": 0.94}, "Se4": {"Vzz_1e21_V_per_m2": -31.6, "asymmetry": 0.94}}}, "structure": {"cell": {"a": 6.657, "b": 6.648, "c": 9.881, "alpha": 89.64, "beta": 99.45, "gamma": 104.65}, "sites": [["Fr", "2i", 0.1658, 0.3264, 0.4307], ["As", "2i", 0.1834, 0.3584, 0.9494], ["As", "2i", 0.4035, 0.8926, 0.1737], ["Se", "2i", 0.0706, 0.8117, 0.2548], ["Se", "2i", 0.1639, 0.7068, 0.9094], ["Se", "2i", 0.4164, 0.9159, 0.5915], ["Se", "2i", 0.4756, 0.4191, 0.7911]], "relaxed_in": "r²SCAN+rVV10", "starting_structure": "a guess, made by putting other elements into another crystal's structure, with its cell estimated from like compounds, by learned potentials and a fit to DFT's volumes"}, "ground_state": {"method": "r²SCAN+rVV10", "program": "dft", "energy_above_hull_meV_per_atom": 11, "magnetic_order": "none"}, "notes_on_the_results": {"notes": ["By Löwdin's projections, As1's p orbital along the axis of Vzz holds 1.03 electrons, and the two across it 0.87 each on average; As2's p orbital along the axis of Vzz holds 1.08 electrons, and the two across it 0.87 each on average. These counts move charge from anions to cations, so they compare only between sites with like neighbours, and to about 0.03 electron. In our tests such counts followed large changes of a gradient, but not always those of about 10%.", "Where the asymmetry is near 1, Vzz's sign and axis say little."]}, "run_times": {"this_property": ["r²SCAN+rVV10 single point with electric field gradients (14 atoms, 120 k-points): 27 s on 16 vCPUs (Intel Xeon).", "r²SCAN+rVV10 single point (14 atoms, 120 k-points): 43 s on 16 vCPUs (Intel Xeon).", "Together these used 19 vCPU-minutes."]}}